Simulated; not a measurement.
{"formula": "BaPbGeS4", "space_group": "P2_1/m", "property": "electric field gradients and quadrupole couplings", "method": {"name": "r²SCAN+rVV10", "program": "dft", "known_error": "In our tests on 74 crystals, 83 quadrupole couplings of various elements lay typically 10% from the measured ones, and within 25% four times in five, though small ones can be far off."}, "notes": ["The gradients are for atoms at rest. Vzz is the tensor's principal value of largest size. A coupling is the size of eQVzz/h, for the isotope's tabulated quadrupole moment Q (Stone, IAEA, INDC(NDS)-0833, 2021). A site's number counts its element's sites in the structure's order.", "Spin–orbit coupling is left out, which can move the gradients at and beside Pb. In our tests it moved some heavy elements' by next to nothing, and Bi's in Bi₂Se₃ by over half.", "We haven't compared a gradient at Pb with measurement, so the known error doesn't cover it.", "The remaining notes are on the crystal's structure and ground state.", "The gap in r²SCAN+rVV10 is typically 20 to 30% too narrow, by our tests.", "With spin–orbit coupling a gap in r²SCAN+rVV10 is usually too narrow, so it needn't be nearer the real one than the gap without."], "structure": {"cell": {"a": 6.718, "b": 6.726, "c": 8.548, "beta": 108.72}, "sites": [["Ba", "2e", 0.2212, 0.25, 0.431], ["Pb", "2e", 0.27, 0.25, 0.9581], ["Ge", "2e", 0.7146, 0.25, 0.804], ["S", "2e", 0.9061, 0.25, 0.0677], ["S", "2e", 0.9117, 0.25, 0.6397], ["S", "4f", 0.4979, 0.0076, 0.2521]], "relaxed_in": "r²SCAN+rVV10", "starting_structure": "a calculated one from the Alexandria database"}, "values": {"sites": {"Ba": {"Vzz_1e21_V_per_m2": 4.16, "asymmetry": 0.74, "isotope": "137Ba", "quadrupole_coupling_size_MHz": 23.8, "highest_NQR_line_MHz": 12.9}, "Pb": {"Vzz_1e21_V_per_m2": 18.5, "asymmetry": 0.22}, "Ge": {"Vzz_1e21_V_per_m2": 2.08, "asymmetry": 0.3, "isotope": "73Ge", "quadrupole_coupling_size_MHz": 9.84, "highest_NQR_line_MHz": 1.63}, "S1": {"Vzz_1e21_V_per_m2": 11.8, "asymmetry": 0.49, "Vzz_axis": "towards a neighbouring Ge", "isotope": "33S", "quadrupole_coupling_size_MHz": 19.8, "highest_NQR_line_MHz": 10.3}, "S2": {"Vzz_1e21_V_per_m2": 12.2, "asymmetry": 0.15, "Vzz_axis": "towards a neighbouring Ge", "isotope": "33S", "quadrupole_coupling_size_MHz": 20.5, "highest_NQR_line_MHz": 10.3}, "S3": {"Vzz_1e21_V_per_m2": 11.5, "asymmetry": 0.22, "Vzz_axis": "towards a neighbouring Ge", "isotope": "33S", "quadrupole_coupling_size_MHz": 19.4, "highest_NQR_line_MHz": 9.77}}}, "ground_state": {"method": "r²SCAN+rVV10", "program": "dft", "energy_above_hull_meV_per_atom": 0, "magnetic_order": "none"}, "notes_on_the_results": {"notes": ["By Löwdin's projections, S1's p orbital along the axis of Vzz holds 1.34 electrons, and the two across it 1.68 each on average; S2's p orbital along the axis of Vzz holds 1.34 electrons, and the two across it 1.69 each on average; S3's p orbital along the axis of Vzz holds 1.33 electrons, and the two across it 1.65 each on average. These counts move charge from anions to cations, so they compare only between sites with like neighbours, and to about 0.03 electron. In our tests such counts followed large changes of a gradient, but not always those of about 10%."]}, "run_times": {"this_property": ["r²SCAN+rVV10 single point with electric field gradients (14 atoms, 96 k-points): 14 s on 16 vCPUs (Intel Xeon).", "r²SCAN+rVV10 single point (14 atoms, 96 k-points): 16 s on 16 vCPUs (Intel Xeon).", "Together these used 8.0 vCPU-minutes."]}}